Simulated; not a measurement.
{"formula": "Zn(C2NF3)2(AsF6)2", "space_group": "P2_1/c", "property": "phonon spectrum", "method": {"name": "harmonic phonons by finite displacements in r²SCAN+rVV10", "program": "The DFT code for the forces and phonopy 4.13 for the interpolation, with our own scripts for the force constants and sums", "known_error": "In our tests of r²SCAN on insulators without moments, the highest optical frequency at Γ, without any longitudinal shift, was typically 1.3% from the measured one (91 crystals) and the entropy at 298 K 1.2% (62), with nine in ten within about 6 and 4%, but one soft polar mode was 30% too low."}, "notes": ["The force constants are from frozen waves at 8 distinct wavevectors, on a superlattice that is at least 12 Å across.", "The LO–TO splitting is from Born charges and ε∞ found by perturbation theory with r²SCAN.", "The sums over the modes are given whether or not the crystal survives to each temperature, and leave out anharmonicity and thermal expansion.", "An instability between the calculated wavevectors could be missed, as could a weak one to a uniform strain.", "The Debye temperature is that of a Debye spectrum with the same mean frequency, and can lie far from the usual one, which rests on the sound waves.", "The dispersion's lines are in the reciprocal axes of the conventional cell, and run from Γ up to the wave that doubles the primitive cell. A point with * is interpolated, which is least sure for the lowest branches, and can make a real mode imaginary. At ζ = 0 the longitudinal modes have their shift for that direction. Only the lowest and the highest modes are listed, and … stands for the rest.", "Wavevectors q are in the reciprocal axes of the conventional cell.", "The remaining notes are on the crystal's structure and ground state.", "The gap of a halide in r²SCAN+rVV10 is typically 25 to 35% too narrow, by our tests."], "caution": "Some of these results are doubtful; see the notes after them.", "values": {"has_imaginary_modes": null, "highest_frequency_cm-1": 2413, "optical_frequencies_at_gamma_cm-1": [25, 29, 29, 36, 39, 41, 42, 44, 44, 47, 54, 57, 58, 61, 61, 61, 62, 62, 63, 67, 73, 73, 77, 82, 83, 84, 86, 88, 94, 96, 98, 99, 103, 112, 121, 125, 126, 128, 128, 132, 133, 135, 140, 152, 154, 161, 165, 174, 183, 211, 216, 225, 226, 226, 227, 235, 238, 238, 238, 240, 242, 248, 249, 254, 256, 261, 262, 265, 270, 290, 293, 343, 344, 351, 351, 359, 360, 361, 361, 364, 364, 365, 366, 371, 373, 379, 381, 384, 386, 388, 391, 400, 403, 405, 406, 466, 466, 467, 468, 468, 470, 470, 471, 501, 514, 523, 533, 542, 556, 557, 571, 575, 579, 582, 588, 626, 626, 627, 628, 628, 629, 629, 630, 649, 653, 657, 663, 686, 687, 697, 701, 712, 717, 718, 720, 722, 722, 722, 729, 820, 821, 822, 823, 1165, 1165, 1168, 1180, 1181, 1186, 1189, 1196, 1199, 1201, 1210, 1243, 2413, 2413, 2413, 2413], "frequencies_at_zone_boundary_cm-1": {"q = (1/2, 0, 0)": [15, 24, 26, 26, 27, 30, 32, 33, 40, 41, 45, 49, 49, 51, 53, 57, 60, 60, 61, 62, 64, 65, 66, 68, 74, 80, 81, 82, 84, 87, 88, 95, 97, 99, 100, 102, 112, 119, 124, 124, 126, 129, 132, 137, 137, 143, 148, 154, 158, 172, 174, 183, 211, 219, 226, 226, 227, 227, 233, 238, 239, 240, 240, 241, 247, 248, 254, 257, 262, 263, 267, 270, 292, 292, 343, 344, 351, 351, 359, 360, 361, 362, 364, 365, 366, 366, 371, 373, 379, 381, 386, 388, 389, 390, 399, 406, 406, 412, 466, 467, 467, 468, 469, 469, 470, 471, 501, 514, 523, 534, 542, 556, 557, 572, 575, 579, 584, 587, 626, 626, 627, 628, 628, 629, 629, 630, 649, 653, 664, 664, 687, 689, 698, 700, 718, 718, 721, 721, 722, 723, 725, 731, 821, 821, 822, 825, 1163, 1167, 1181, 1181, 1186, 1188, 1196, 1199, 1200, 1202, 1210, 1243, 2413, 2413, 2413, 2413], "q = (0, 1/2, 0)": [15, 15, 34, 34, 37, 37, 39, 39, 42, 42, 45, 45, 47, 47, 54, 54, 57, 57, 60, 60, 60, 60, 69, 69, 76, 76, 80, 80, 86, 86, 91, 91, 97, 97, 103, 103, 113, 113, 124, 124, 127, 127, 133, 133, 135, 135, 154, 154, 165, 165, 178, 178, 214, 214, 226, 226, 227, 227, 234, 234, 240, 240, 244, 244, 246, 246, 258, 258, 260, 260, 266, 266, 293, 293, 343, 343, 351, 351, 360, 360, 361, 361, 365, 365, 366, 366, 371, 371, 382, 382, 387, 387, 392, 392, 400, 400, 409, 409, 467, 467, 468, 468, 470, 470, 471, 471, 507, 507, 529, 529, 550, 550, 554, 554, 575, 575, 585, 585, 626, 626, 627, 627, 629, 629, 630, 630, 650, 650, 660, 660, 686, 686, 697, 697, 713, 713, 717, 717, 730, 730, 744, 744, 822, 822, 822, 822, 1163, 1163, 1169, 1169, 1182, 1182, 1189, 1189, 1222, 1222, 1230, 1230, 2413, 2413, 2413, 2413], "q = (1/2, 1/2, 1/2)": [17, 17, 30, 30, 34, 34, 39, 39, 41, 41, 51, 51, 51, 51, 52, 52, 55, 55, 61, 61, 64, 64, 65, 65, 75, 75, 80, 80, 86, 86, 91, 91, 96, 96, 97, 97, 119, 119, 126, 126, 128, 128, 135, 135, 136, 136, 155, 155, 158, 158, 177, 177, 214, 214, 226, 226, 228, 228, 236, 236, 237, 237, 241, 241, 251, 251, 255, 255, 261, 261, 266, 266, 292, 292, 346, 346, 347, 347, 361, 361, 361, 361, 366, 366, 366, 366, 377, 377, 379, 379, 388, 388, 389, 389, 400, 400, 410, 410, 467, 467, 468, 468, 470, 470, 470, 470, 517, 517, 519, 519, 550, 550, 556, 556, 576, 576, 581, 581, 626, 626, 627, 627, 629, 629, 629, 629, 654, 654, 657, 657, 694, 694, 697, 697, 713, 713, 713, 713, 737, 737, 737, 737, 821, 821, 822, 822, 1166, 1166, 1166, 1166, 1186, 1186, 1189, 1189, 1225, 1225, 1225, 1225, 2413, 2413, 2413, 2413], "q = (1/2, 1/2, 0)": [20, 20, 28, 28, 38, 38, 39, 39, 41, 41, 46, 46, 50, 50, 53, 53, 54, 54, 57, 57, 64, 64, 70, 70, 76, 76, 83, 83, 86, 86, 91, 91, 95, 95, 104, 104, 116, 116, 121, 121, 127, 127, 134, 134, 136, 136, 154, 154, 166, 166, 177, 177, 214, 214, 226, 226, 228, 228, 235, 235, 239, 239, 244, 244, 246, 246, 258, 258, 260, 260, 266, 266, 292, 292, 343, 343, 351, 351, 360, 360, 361, 361, 365, 365, 366, 366, 371, 371, 382, 382, 387, 387, 390, 390, 400, 400, 411, 411, 467, 467, 468, 468, 470, 470, 471, 471, 507, 507, 529, 529, 551, 551, 554, 554, 575, 575, 582, 582, 626, 626, 627, 627, 629, 629, 630, 630, 650, 650, 661, 661, 686, 686, 698, 698, 712, 712, 718, 718, 730, 730, 746, 746, 821, 821, 822, 822, 1165, 1165, 1168, 1168, 1182, 1182, 1190, 1190, 1222, 1222, 1230, 1230, 2413, 2413, 2413, 2413], "q = (0, 1/2, 1/2)": [20, 20, 30, 30, 30, 30, 40, 40, 41, 41, 44, 44, 51, 51, 52, 52, 56, 56, 60, 60, 66, 66, 67, 67, 77, 77, 77, 77, 89, 89, 91, 91, 93, 93, 99, 99, 120, 120, 126, 126, 129, 129, 133, 133, 134, 134, 157, 157, 158, 158, 177, 177, 214, 214, 226, 226, 228, 228, 237, 237, 238, 238, 240, 240, 252, 252, 254, 254, 261, 261, 265, 265, 293, 293, 346, 346, 347, 347, 361, 361, 361, 361, 366, 366, 366, 366, 377, 377, 379, 379, 389, 389, 389, 389, 398, 398, 409, 409, 467, 467, 468, 468, 471, 471, 471, 471, 516, 516, 519, 519, 550, 550, 556, 556, 576, 576, 583, 583, 626, 626, 627, 627, 629, 629, 629, 629, 654, 654, 656, 656, 694, 694, 695, 695, 713, 713, 714, 714, 737, 737, 737, 737, 821, 821, 822, 822, 1163, 1163, 1169, 1169, 1184, 1184, 1189, 1189, 1225, 1225, 1226, 1226, 2413, 2413, 2413, 2413], "q = (0, 0, 1/2)": [22, 22, 26, 26, 33, 33, 38, 38, 42, 42, 45, 45, 48, 48, 56, 56, 58, 58, 61, 61, 64, 64, 70, 70, 78, 78, 82, 82, 86, 86, 90, 90, 96, 96, 108, 108, 110, 110, 125, 125, 128, 128, 132, 132, 135, 135, 150, 150, 174, 174, 180, 180, 214, 214, 225, 225, 228, 228, 238, 238, 238, 238, 242, 242, 249, 249, 259, 259, 260, 260, 266, 266, 291, 291, 347, 347, 348, 348, 361, 361, 361, 361, 366, 366, 366, 366, 376, 376, 384, 384, 386, 386, 388, 388, 403, 403, 406, 406, 467, 467, 468, 468, 469, 469, 471, 471, 511, 511, 530, 530, 547, 547, 566, 566, 576, 576, 585, 585, 626, 626, 627, 627, 628, 628, 630, 630, 653, 653, 659, 659, 696, 696, 699, 699, 715, 715, 720, 720, 722, 722, 729, 729, 821, 821, 823, 823, 1165, 1165, 1175, 1175, 1184, 1184, 1192, 1192, 1205, 1205, 1234, 1234, 2413, 2413, 2413, 2413], "q = (1/2, 0, 1/2)": [24, 24, 26, 26, 29, 29, 41, 41, 45, 45, 48, 48, 49, 49, 52, 52, 60, 60, 61, 61, 66, 66, 68, 68, 77, 77, 77, 77, 88, 88, 90, 90, 95, 95, 109, 109, 114, 114, 120, 120, 126, 126, 134, 134, 138, 138, 149, 149, 174, 174, 177, 177, 213, 213, 226, 226, 227, 227, 236, 236, 238, 238, 242, 242, 249, 249, 259, 259, 260, 260, 267, 267, 291, 291, 347, 347, 347, 347, 360, 360, 362, 362, 365, 365, 367, 367, 376, 376, 384, 384, 386, 386, 390, 390, 400, 400, 407, 407, 466, 466, 468, 468, 469, 469, 470, 470, 510, 510, 530, 530, 546, 546, 568, 568, 576, 576, 583, 583, 626, 626, 627, 627, 628, 628, 630, 630, 655, 655, 660, 660, 693, 693, 707, 707, 715, 715, 720, 720, 721, 721, 726, 726, 821, 821, 823, 823, 1169, 1169, 1174, 1174, 1185, 1185, 1193, 1193, 1205, 1205, 1232, 1232, 2413, 2413, 2413, 2413]}, "dispersion_cm-1": {"(ζ, 0, 0)": {"ζ = 0": [0, 0, 0, 25, 29, 29, 37, 39, 41, 42, 44, 44, 47, 54, 57, 58, 61, "…", 1243, 2413, 2413, 2413, 2413], "ζ = 1/4*": [8, 15, 24, 27, 28, 30, 34, 35, 37, 42, 43, 48, 49, 54, 58, "…", 1243, 2413, 2413, 2413, 2413], "ζ = 1/2": [15, 24, 26, 26, 27, 30, 33, 33, 40, 41, 45, 49, 49, 51, 53, "…", 1243, 2413, 2413, 2413, 2413]}, "(0, ζ, 0)": {"ζ = 0": [0, 0, 0, 25, 29, 29, 36, 39, 41, 42, 44, 44, 47, 54, 57, 58, 61, "…", 1212, 1243, 2413, 2413, 2413, 2413], "ζ = 1/4*": [19, 22, 24, 27, 29, 31, 37, 38, 41, 43, 47, 47, 48, 50, 55, 55, "…", 1218, 1239, 2413, 2413, 2413, 2413], "ζ = 1/2": [15, 15, 34, 34, 37, 37, 39, 39, 42, 42, 45, 45, 47, 47, 54, 54, 57, 57, 60, 60, 60, 60, 69, 69, 76, 76, 79, 79, 86, 86, "…", 1189, 1189, 1222, 1222, 1230, 1230, 2413, 2413, 2413, 2413]}, "(0, 0, ζ)": {"ζ = 0": [0, 0, 0, 25, 29, 29, 37, 39, 41, 42, 44, 44, 47, 54, 57, 58, 61, "…", 1243, 2413, 2413, 2413, 2413], "ζ = 1/4*": [13, 17, 22, 26, 26, 31, 36, 38, 41, 42, 42, 46, 47, 54, 56, "…", 1227, 1240, 2413, 2413, 2413, 2413], "ζ = 1/2": [22, 22, 26, 26, 33, 33, 37, 37, 42, 42, 45, 45, 48, 48, 56, 56, 58, 58, 61, 61, 64, 64, 69, 69, 78, 78, 82, 82, 86, 86, "…", 1192, 1192, 1205, 1205, 1234, 1234, 2413, 2413, 2413, 2413]}}, "density_of_states": {"bin_width_cm-1": 200, "percent_of_modes": [32, 27, 14, 15, 2, 5, 2, 0, 0, 0, 0, 0, 2]}, "mean_frequency_cm-1": 449, "mean_frequency_by_element_cm-1": {"Zn": 172, "C": 899, "As": 348, "N": 601, "F": 358}, "debye_temperature_of_the_mean_frequency_K": 861, "widest_gap_cm-1": 1170, "branch_groups": [{"branches": 52, "range_cm-1": [0, 193], "kinetic_energy_percent": {"F": 70}}, {"branches": 20, "range_cm-1": [211, 270], "kinetic_energy_percent": {"F": 69, "N": 24}}, {"branches": 2, "range_cm-1": [290, 296], "kinetic_energy_percent": {"N": 38, "Zn": 32, "F": 27}}, {"branches": 4, "range_cm-1": [343, 351], "kinetic_energy_percent": {"F": 98}}, {"branches": 20, "range_cm-1": [359, 414], "kinetic_energy_percent": {"F": 80, "As": 18}}, {"branches": 8, "range_cm-1": [466, 471], "kinetic_energy_percent": {"F": 66, "C": 30}}, {"branches": 4, "range_cm-1": [501, 534], "kinetic_energy_percent": {"F": 92}}, {"branches": 8, "range_cm-1": [542, 588], "kinetic_energy_percent": {"F": 69, "N": 16, "C": 13}}, {"branches": 8, "range_cm-1": [626, 630], "kinetic_energy_percent": {"F": 52, "C": 46}}, {"branches": 4, "range_cm-1": [649, 666], "kinetic_energy_percent": {"F": 91}}, {"branches": 12, "range_cm-1": [686, 749], "kinetic_energy_percent": {"F": 76, "As": 24}}, {"branches": 4, "range_cm-1": [820, 825], "kinetic_energy_percent": {"F": 74, "C": 14, "N": 11}}, {"branches": 12, "range_cm-1": [1163, 1243], "kinetic_energy_percent": {"C": 75, "F": 24}}, {"branches": 4, "range_cm-1": [2413, 2413], "kinetic_energy_percent": {"C": 59, "N": 41}}], "zero_point_energy_meV_per_atom": 83.4, "vibrational_free_energy_meV_per_atom": {"50 K": 83, "100 K": 79, "200 K": 66, "298 K": 46, "600 K": -50, "1000 K": -229}, "vibrational_entropy_J_per_K_mol_atoms": {"50 K": 4.0, "100 K": 8.7, "200 K": 16.7, "298 K": 23.1, "600 K": 37.0, "1000 K": 48.7}, "isochoric_heat_capacity_J_per_K_mol_atoms": {"50 K": 5.2, "100 K": 8.9, "200 K": 14.3, "298 K": 17.6, "600 K": 21.9, "1000 K": 23.6}, "isochoric_specific_heat_at_298_K_J_per_g_K": 0.751, "mean_on_site_force_constant_N_per_m": {"Zn": 155, "C": 866, "As": 837, "N": 760, "F": 225}, "rms_displacement_along_one_axis_at_298_K_Å": null, "rms_displacement_along_one_axis_at_0_K_Å": null, "rms_displacement_by_axis_at_298_K_Å": null}, "structure": {"cell": {"a": 10.945, "b": 6.428, "c": 10.304, "beta": 103.04}, "sites": [["Zn", "2a", 0, 0, 0], ["C", "4e", 0.2604, 0.2073, 0.0823], ["C", "4e", 0.3954, 0.2395, 0.6378], ["As", "4e", 0.1912, 0.7544, 0.2989], ["N", "4e", 0.1594, 0.1581, 0.0385], ["F", "4e", 0.0546, 0.688, 0.3583], ["F", "4e", 0.0869, 0.7227, 0.6384], ["F", "4e", 0.1628, 0.4887, 0.8278], ["F", "4e", 0.2065, 0.4951, 0.263], ["F", "4e", 0.2823, 0.7233, 0.4562], ["F", "4e", 0.3165, 0.6786, 0.7326], ["F", "4e", 0.4189, 0.0513, 0.5976], ["F", "4e", 0.4193, 0.2461, 0.7695], ["F", "4e", 0.4655, 0.1217, 0.093]], "relaxed_in": "r²SCAN+rVV10", "starting_structure": "a calculated one from the Materials Cloud three-dimensional crystals database, as copied in the data set Massive Atomic Diversity"}, "ground_state": {"method": "r²SCAN+rVV10", "program": "dft", "energy_above_hull_meV_per_atom": 150, "magnetic_order": "none"}, "notes_on_the_results": {"notes": ["The mode of 15 cm⁻¹ at q = (0, 1/2, 0) is within the calculation's noise of zero, and so might be imaginary.", "The optical frequencies at Γ are without the shift of the longitudinal modes, which takes none above the highest.", "The zone's boundary is listed only where a wave doubles the cell. The softest mode there has 46% of its kinetic energy on F, 29% on As and 17% on Zn, and moves the atoms mostly along c.", "A mode at Γ or on the zone's boundary is too soft, beside the calculation's noise, to be sure of its frequency or that it's real, so the displacements are unsettled and may be far off, and the sums at 50 to 200 K are less sure than the rest."]}, "run_times": {"this_property": ["r²SCAN+rVV10 single point, 376 runs: from 8 s (54 atoms, 16 k-points) to 1.9 min (108 atoms, 8 k-points) on 16 vCPUs, summing to 3.7 h.", "r²SCAN DFPT permittivity and Born charges with their ground state (54 atoms, 18 k-points, further k-points of its own for the field's response): 46 s on 16 vCPUs (Intel Xeon).", "phonopy, phonon spectrum and thermal properties from given force constants (54 atoms): 16 s on 4 vCPUs (AMD EPYC).", "phonopy, phonon density of states from given force constants (54 atoms): 5 s on 4 vCPUs (AMD EPYC).", "phonopy, phonon dispersion from given force constants (54 atoms): 2 s on 4 vCPUs (AMD EPYC).", "Together these used 60 vCPU-hours."]}}